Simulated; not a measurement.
{"formula": "CaNiSn2", "space_group": "Cmcm", "property": "Mössbauer parameters", "of": {"nucleus": "119Sn"}, "method": {"name": "r²SCAN", "program": "dft", "known_error": "In our tests its isomer shifts missed 27 measured ones by 0.12 mm/s on average, and its splittings were typically a quarter off, and too large for tin(II)."}, "notes": ["The parameters are for atoms at rest. Velocities are for the γ ray of 23.87 keV. The splitting has the sign of eQVzz, for the excited level's tabulated quadrupole moment Q of −132 mb (Stone, IAEA, INDC(NDS)-0833, 2021).", "The isomer shift is against CaSnO₃ or SnO₂, from the density at the nucleus by a straight line that is fitted to the measured shifts of 27 sites. How well it ranks similar crystals hasn't been tested.", "Spin–orbit coupling is left out, which can move the gradients at and beside Sn. In our tests it moved some heavy elements' by next to nothing, and Bi's in Bi₂Se₃ by over half."], "values": {"sites": {"Sn": {"isomer_shift_mm_per_s": 2.0, "quadrupole_splitting_mm_per_s": -1.1, "Vzz_1e21_V_per_m2": 13.0, "asymmetry": 0.41, "Vzz_axis": "along b"}}}, "structure": {"cell": {"a": 4.209, "b": 11.281, "c": 7.31}, "sites": [["Ca", "4c", 0, 0.0598, 0.25], ["Ni", "4c", 0, 0.7902, 0.25], ["Sn", "8f", 0, 0.3492, 0.0467]], "relaxed_in": "r²SCAN", "starting_structure": "a guess, made by putting other elements into another crystal's structure, and relaxing or resizing it with learned potentials"}, "ground_state": {"method": "r²SCAN", "program": "dft", "energy_above_hull_meV_per_atom": 7, "magnetic_order": "none"}, "notes_on_the_results": {"notes": ["By Löwdin's projections, Sn's valence shell holds 1.46 s and 2.92 p electrons, of which the p orbital along the axis of Vzz holds 0.88 electrons, and the two across it 1.02 each on average. These counts move charge from anions to cations, so they compare only between sites with like neighbours, and to about 0.03 electron. In our tests an imbalance of under 0.2 electron followed the gradient poorly. In a few test crystals an s electron was worth about +3.6 mm/s of shift, and a p electron −0.4."]}, "run_times": {"this_property": ["r²SCAN single point with electric field gradients, 2 runs (8 atoms): 17 s (1,080 k-points) and 22 s (2,240 k-points) on 16 vCPUs (AMD EPYC).", "r²SCAN single point (8 atoms, 540 k-points): 33 s on 4 vCPUs (AMD EPYC).", "Together these used 13 vCPU-minutes."]}}